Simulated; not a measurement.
{"formula": "SbAsTe3", "space_group": "C2/m", "property": "Seebeck coefficient against doping and temperature", "of": {"carriers": "electrons"}, "method": {"name": "Boltzmann equation at a constant relaxation time, on HSE06's bands with spin–orbit coupling, as our own script fitted them to its levels and r²SCAN's", "program": "The DFT code and BoltzTraP2 26.3.1", "known_error": "In our tests on 16 doped crystals with gaps under 1 eV in r²SCAN, it missed 66 measured coefficients by 20 μV/K in the median, and nine in ten by under 70. Our checks add no k-points between the lines that a note describes, so a value can occasionally be off by several times what they show, above all where many bands cross near an edge, as in a supercell."}, "notes": ["The undoped values hang on the gap, and the coefficient above all on the assumption that electrons and holes have the same relaxation time. At 300 K they hold only for a perfect crystal, since a real one's defects can outnumber so few carriers.", "Each mass is that of one parabolic band with as many electrons and the same conductivity or Seebeck coefficient. Those are of the electrons alone, and count the undoped crystal's own among them.", "The values without an axis are for grains of all orientations side by side. In so low a symmetry the axes are the conductivity's principal ones, which are found anew at each doping and temperature.", "While one sign of carrier conducts, the coefficient depends on how the relaxation time changes with energy, and not on its length. The second set of values has scattering in proportion to the density of states, which in doped crystals missed measurements by more, nearly always falling short, and sometimes had the wrong sign.", "Doping only moves the Fermi level in the static crystal's bands, which is crude at 10²¹ per cm³. Phonon drag and polarons are left out, and whether the crystal can be so doped or so heated isn't calculated.", "The remaining notes are on the crystal's structure and ground state.", "The ground state's two gaps alone don't show whether spin–orbit coupling has inverted the bands.", "Without spin–orbit coupling, a narrow gap in r²SCAN+rVV10 of a compound of Sb, Te, Hg or Tl can be too wide as well as too narrow.", "With spin–orbit coupling a gap in r²SCAN+rVV10 is usually too narrow, unless the bands are inverted, so it needn't be nearer the real one than the gap without."], "caution": "Some of these results are doubtful; see the notes after them.", "values": {"net_doping_per_cm3": [1e+18, 1e+19, 1e+20, 1e+21], "seebeck_coefficient_microvolt_per_K": {"300 K": [-450, -256, -104, -20], "600 K": [-190, -341, -176, -47], "900 K": [-98, -208, -220, -76]}, "seebeck_coefficient_with_scattering_by_density_of_states_microvolt_per_K": {"300 K": [-407, -214, -62, -1], "600 K": [null, -264, -115, -10], "900 K": [null, -115, -151, -21]}, "seebeck_coefficient_by_axis_microvolt_per_K": {"best conducting": {"300 K": [-435, -239, -77, -23], "600 K": [-349, -317, -140, -50], "900 K": [-208, -265, -188, -79]}, "second": {"300 K": [-575, -379, -170, -21], "600 K": [-62, -410, -233, -46], "900 K": [-63, -202, -261, -70]}, "third": {"300 K": [-520, -328, -155, -12], "600 K": [114, -360, -227, -42], "900 K": [90, -44, -248, -82]}}, "conductivity_over_relaxation_time_1e18_per_ohm_m_s": {"300 K": [0.12, 1.2, 11, 73], "600 K": [0.29, 1.1, 10, 70], "900 K": [1.6, 1.9, 9.5, 66]}, "conductivity_over_relaxation_time_by_axis_1e18_per_ohm_m_s": {"best conducting": {"300 K": [0.32, 3.1, 23, 100], "600 K": [0.48, 2.3, 19, 96], "900 K": [2.2, 3.0, 15, 88]}, "second": {"300 K": [0.031, 0.33, 7.1, 79], "600 K": [0.24, 0.73, 8.8, 80], "900 K": [1.6, 1.9, 9.5, 78]}, "third": {"300 K": [0.017, 0.18, 2.8, 36], "600 K": [0.15, 0.31, 3.4, 34], "900 K": [0.97, 0.95, 3.7, 32]}}, "undoped_seebeck_coefficient_microvolt_per_K": {"300 K": null, "600 K": -40, "900 K": -82}, "undoped_seebeck_coefficient_with_scattering_by_density_of_states_microvolt_per_K": {"300 K": 442, "600 K": null, "900 K": -15}, "undoped_seebeck_coefficient_by_axis_microvolt_per_K": {"best conducting": {"300 K": null, "600 K": -232, "900 K": -196}, "second": {"300 K": 558, "600 K": 109, "900 K": -45}, "third": {"300 K": null, "600 K": 162, "900 K": 102}}, "undoped_conductivity_over_relaxation_time_1e18_per_ohm_m_s": {"300 K": 0.0033, "600 K": 0.27, "900 K": 1.6}, "undoped_conductivity_over_relaxation_time_by_axis_1e18_per_ohm_m_s": {"best conducting": {"300 K": 0.0048, "600 K": 0.38, "900 K": 2.1}, "second": {"300 K": 0.003, "600 K": 0.25, "900 K": 1.6}, "third": {"300 K": 0.0021, "600 K": 0.17, "900 K": 0.98}}, "undoped_carriers_of_each_sign_per_cm3": {"300 K": 1.1e+16, "600 K": 1.3e+18, "900 K": 9.8e+18}, "fermi_level_above_the_conduction_band_bottom_eV": {"300 K": [-0.07, -0.01, 0.09, 0.35], "600 K": [-0.17, -0.08, 0.06, 0.34], "900 K": [-0.18, -0.14, 0.02, 0.33]}, "conductivity_mass_in_electron_masses": {"300 K": [0.23, 0.24, 0.26, 0.39], "600 K": [0.26, 0.26, 0.27, 0.4], "900 K": [0.29, 0.29, 0.3, 0.43]}, "seebeck_mass_in_electron_masses": {"300 K": [0.72, 0.72, 0.81, 0.68], "600 K": [0.79, 0.8, 0.84, 0.79], "900 K": [0.84, 0.84, 0.86, 0.87]}, "highest_power_factor_over_relaxation_time_1e10_W_per_m_K2_s": {"300 K": 12, "600 K": 34, "900 K": 54}, "doping_at_that_power_factor_per_cm3": {"300 K": 2e+20, "600 K": 2e+20, "900 K": 3e+20}, "seebeck_coefficient_at_that_power_factor_microvolt_per_K": {"300 K": -84, "600 K": -136, "900 K": -152}, "with_a_coefficient_of_at_least_100_microvolt_per_K": {"highest_power_factor_over_relaxation_time_1e10_W_per_m_K2_s": {"300 K": 12}, "doping_at_that_power_factor_per_cm3": {"300 K": 1e+20}, "seebeck_coefficient_at_that_power_factor_microvolt_per_K": {"300 K": -101}}, "gap_of_these_bands_eV": 0.35}, "structure": {"cell": {"a": 14.746, "b": 4.151, "c": 10.344, "beta": 96.66}, "sites": [["Sb", "4i", 0.1984, 0, 0.1413], ["As", "4i", 0.3795, 0, 0.5556], ["Te", "4i", 0.0323, 0, 0.3021], ["Te", "4i", 0.2201, 0, 0.6518], ["Te", "4i", 0.381, 0, 0.0456]], "relaxed_in": "r²SCAN+rVV10", "starting_structure": "a calculated one, made by putting other elements into a structure from the Materials Project or the Crystallography Open Database and relaxing it with the learned potential PET-OMat"}, "ground_state": {"method": "r²SCAN+rVV10", "program": "dft", "energy_above_hull_meV_per_atom": 16, "magnetic_order": "none"}, "notes_on_the_results": {"notes": ["The bands are r²SCAN's, corrected by a fit to HSE06's own levels at 36 k-points. Near the edges the fit misses a point that is left out of it by about 8 meV, on average.", "The bands have a gap of 0.35 eV, against a gap of 0.17 eV in r²SCAN with spin–orbit coupling. HSE06 was made self-consistent on a thin k-mesh, which can widen a narrow gap by about 0.05 eV.", "Within 0.3 eV of their bottom, the conduction bands have minima at the zone-boundary point k = (1, 0, 0) (one valley), at a point near k = (0.73, 0, −0.47) (2 valleys, 0.07 eV higher), at a point near k = (0.04, 0, 0.31) (2 valleys, 0.15 eV higher) and at a point near k = (0.09, 0.05, 0.47) (2 valleys, 0.16 eV higher). Here k is in the reciprocal axes of the conventional cell. Valleys with a barrier of under 15 meV between them count as one. Where two bands cross, the interpolation can make the crossing look like a valley.", "The sums count the calculated bands' states within 1.2 eV of the band edges, with BoltzTraP2's limit on the Fermi function's argument (fd._FD_XMAX) set to 60. For the second set, our script finds the mean squared velocity at each energy in bins of 0.005 meV, on up to eight randomly shifted k-meshes.", "BoltzTraP2 interpolated the bands from 3,060 k-points that symmetry leaves distinct, and misses further points near the edges by about 1 meV. The crystal's lattice planes lie up to 10.3 Å apart, so each k-point near a band edge was put on a line of 12 across the zone, at right angles to those planes. As a check, the sums were repeated with lines of half as many, and with a Fourier series that is smoother from one line to the next, each time with other random shifts. That changes the given tables of Seebeck coefficients and conductivities by 5% or less, with a coefficient's size taken as at least 86 μV/K and at most 500. Any that it changes by over 5%, or doesn't give, is null, as is an axis's coefficient wherever its conductivity is. So is any mass or power factor that rests on one, or itself changes by over 10%, or whose best doping isn't settled.", "The undoped crystal's own electrons and holes change the coefficient by 10 μV/K or more up to 10¹⁹ per cm³ at 600 K and up to 10¹⁹ at 900 K, and the second set's often at heavier doping and lower temperature too. Those values hang on the gap, and on giving electrons and holes the same relaxation time.", "The highest power factor is sought among the dopings of 10¹⁷ to 10²¹ per cm³ that give the coefficient the carriers' own sign, and leave the Fermi level within 0.5 eV of the gap. At 300 K its coefficient is under 100 μV/K in size, so the carriers' own conduction of heat would leave a poor thermoelectric.", "The remaining notes are on the crystal's structure and ground state.", "Another structure of this formula, one from Alexandria in space group Pnma, lies 6 meV per atom below the crystal."]}, "run_times": {"this_property": ["r²SCAN single point, 2 runs (10 atoms): 13 s (36 k-points) and 13 s (120 k-points) on 4 vCPUs.", "r²SCAN single point with band energies, 5 runs (10 atoms, 96 k-points): from 8 s (bands at 15 k-points) to 57 s (bands at 57 k-points) on 4 vCPUs, summing to 2.2 min.", "r²SCAN+SOC single point with band energies, 39 runs (10 atoms, 60 k-points): from 11 s (bands at 6 k-points) to 2.0 min (bands at 93 k-points) on 16 vCPUs, summing to 38 min.", "Gaussian-process model of a hybrid's correction to the bands, 3 runs: 3 s each on 4 vCPUs (Intel Xeon), summing to 9 s.", "HSE06+SOC single point with band energies, 3 runs (10 atoms, 15 k-points, light settings): from 55 s (bands at 9 k-points) to 63 s (bands at 12 k-points) on 32 vCPUs (AMD EPYC), summing to 2.9 min.", "BoltzTraP2, band interpolation and Boltzmann transport (10 atoms, 10 bands, 3,060 irreducible k-points): 3.1 min on 16 vCPUs (Intel Xeon).", "BoltzTraP2, band interpolation and Boltzmann transport, 2 runs (10 atoms, 10 bands): 85 s (3,060 irreducible k-points) and 1.8 min (2,299 irreducible k-points) on 4 vCPUs (AMD EPYC).", "BoltzTraP2, band interpolation and search for valleys (10 atoms, 10 bands, 724 irreducible k-points): 32 s on 4 vCPUs (AMD EPYC).", "Together these used 13 vCPU-hours."]}}